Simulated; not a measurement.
{"what": "The passage of one Hf atom through graphene with a divacancy rebuilt as three pentagons and three heptagons.", "series": ["Metals through graphene with a divacancy rebuilt as three pentagons and three heptagons (the metal changes)", "Hf through openings in graphene (the opening changes)"], "method": "Plane-wave PAW DFT in our DFT code, with a smooth cutoff about 390 eV, Gaussian smearing of 0.05 eV, a dipole correction and a search for lower electronic states at each minimum and top. Structures, and every value that names no other method, are from r²SCAN+rVV10 on a shifted 2×2 k-mesh, at its own lattice constant. The values of HSE06+rVV10, rev-vdW-DF2, RPBE are single points at those structures, and not their own minima or saddles. HSE06's rVV10 has our DFT code's own fitted damping. RPBE has no dispersion. Each value under energies includes the change that r²SCAN+rVV10 gave on a shifted 4×4 k-mesh. The periodic cell is neutral, with one guest, and the sheet free-standing, with no substrate, metal film or field. Energies are static, with no zero-point or thermal terms, and with collinear spin and no spin–orbit coupling.", "search": "The learned potential PET-MAD-S 1.6 proposed the structures: it dropped the atom on up to ten spots of each face (or of one, where they're alike) and put it at 16 random places in the sheet, all within 2.3 Å of the defect's middle, and relaxed 11 ways through, of which 1 had its minima relaxed in DFT. The minima and tops given here were then relaxed in r²SCAN+rVV10, with every atom free and the cell fixed, the tops by a climbing elastic band. The atom was also dropped into the widest channel in r²SCAN+rVV10 itself. The path is the lowest over all those hops, which may be joined through copies by symmetry. Hops that looked far lower than the highest weren't climbed. No path was tried on which the atom stays behind in place of one of the sheet's, so a lower route may exist. The landings and the path were chosen on the coarser k-mesh. In choosing the deepest minimum, one more within 0.15 eV of the lowest was also compared on the finer one.", "lab_check": "The barriers are unchecked, as we found no measured one for a metal's passage through a known opening. Against related measurements, mostly on supported sheets or bulk crystals, r²SCAN+rVV10 missed two of our marks. Taking a top under the free atom's energy plus 0.3 eV as passable, it gave 4 of 5 reported outcomes (3 of them inferred with DFT's help), but not the only one that was blocked, Au at bilayer silica. For K on graphene it gave a binding 46% (0.46 eV) stronger, and a height just over 7% lower, than those on graphite, against marks of 25% and 7%. It met our marks on 6 bond lengths in graphene's holes (1.2% off on average; 4 are EXAFS fits of N-doped carbon powders) and on adatoms' sites and magnetism (5 of 6 right, but not Co's site).", "known_errors": "The search can miss a lower path or minimum. A second one, with other random starts and twice the effort, moved 5 of 58 random cases' barriers by over 0.1 eV: one down by 0.4 eV (53%), and four up by 8 to 14%. Another learned potential led DFT to a barrier over 0.1 eV lower in 2 of 27 (by 4 to 5%), and to such a deeper minimum in 1 of 28 (by 7% of its binding). Cells about twice as large moved 10 barriers by 0.05 eV on average (1.5% of their mean, but 45% of the smallest), and their binding energies by up to 7%, though the cases that depend most on the k-mesh weren't among them. In 4 cases VASP, on the same structures, differed by up to 0.02 eV in the barrier (at most 8%) and up to 0.13 eV in the binding energy (29% of that one).", "definitions": "A minimum counts if the guest has pulled none of the sheet's atoms from its place and lies within 3.1 Å of the defect's axis, or else only where no other was found. A landing is the lowest such one that an atom dropped from that side relaxed into, which can lie within the sheet, or at which the proposed paths stopped at over 0.5 Å from the middle on that side, if the way from there has the same top. A barrier is the path's top over that landing, so it leaves out the energy to get away again afterwards. The binding energy is the free atom's and the empty sheet's, less that of the deepest minimum that counts, which needn't lie on the path. A height is over the sheet's middle plane, as that lies about the atom. The solid metal is hcp Hf.", "empty_sheet": {"cell": "C70", "unstrained_lattice_constant_A": 2.455, "faces_are_alike": true, "widest_straight_channel_radius_to_the_nuclei_A": 1.59, "buckling_A": 0.01, "cell_moment_muB": {"r²SCAN+rVV10": 0.0, "HSE06+rVV10": 0.0, "rev-vdW-DF2": 0.0, "RPBE": 0.0}, "about_the_moments": "On the finer k-mesh r²SCAN+rVV10 gives the cell 0.72 μB, so these moments, and the splitting of any levels, come partly from the coarser one.", "work_function_of_the_upper_face_eV": 4.74, "about": "This is the lowest form that was found from starts near the plain cut. One whose atoms have hopped to other sites could be lower."}, "free_atom_moment_muB": {"r²SCAN+rVV10": 2.0, "HSE06+rVV10": 2.0, "rev-vdW-DF2": 2.0, "RPBE": 2.0}, "outcome": "In r²SCAN+rVV10 the cell's moment is 2 μB at the upper landing and 0 at the top, so the barrier assumes that the spin changes freely on the way.", "energies": {"barrier_from_above_eV": {"r²SCAN+rVV10": 3.47, "HSE06+rVV10": 3.84, "rev-vdW-DF2": 3.41, "RPBE": 3.46}, "binding_energy_eV": {"r²SCAN+rVV10": 4.05, "HSE06+rVV10": 4.25, "rev-vdW-DF2": 3.7, "RPBE": 2.98}, "top_over_the_free_atom_eV": {"r²SCAN+rVV10": -0.58, "HSE06+rVV10": -0.42, "rev-vdW-DF2": -0.29, "RPBE": 0.47}, "deepest_minimum_over_the_solid_metal_eV": {"r²SCAN+rVV10": 2.64}, "top_over_the_solid_metal_eV": {"r²SCAN+rVV10": 6.11}, "deepest_minimum_over_an_adatom_on_the_perfect_sheet_eV": {"r²SCAN+rVV10": -2.41, "HSE06+rVV10": -2.63, "rev-vdW-DF2": -2.08, "RPBE": -2.1}, "top_over_an_adatom_on_the_perfect_sheet_eV": {"r²SCAN+rVV10": 1.06, "HSE06+rVV10": 1.21, "rev-vdW-DF2": 1.33, "RPBE": 1.36}}, "agreement": {"barrier_from_above": "The 4 functionals span 0.43 eV (12% of r²SCAN+rVV10's value), and agree on the sign.", "binding_energy": "The 4 functionals span 1.27 eV (31% of r²SCAN+rVV10's value), and agree on the sign.", "top_over_the_free_atom": "The 4 functionals span 1.05 eV (181% of r²SCAN+rVV10's value), and differ in sign."}, "rates": {"about": "log₁₀ of the passages a second of an atom at the upper landing, by Arrhenius's law with an assumed, and not calculated, attempt frequency of 10¹³ per second. It leaves out getting away on the far side, and the atom's leaving by easier ways.", "at_100_C": {"r²SCAN+rVV10": -33.9, "HSE06+rVV10": -38.9, "rev-vdW-DF2": -33.1, "RPBE": -33.7, "spread_in_decades": 5.8}, "at_400_C": {"r²SCAN+rVV10": -13.0, "HSE06+rVV10": -15.7, "rev-vdW-DF2": -12.5, "RPBE": -12.9, "spread_in_decades": 3.2}}, "landing_from_above": {"height_A": 1.56, "nearest_neighbours_A": {"C": [2.26, 2.26, 2.3, 2.3, 2.38, 2.44, 2.44]}, "guest_hirshfeld_moment_muB": 1.14, "guest_bader_charge_e": 1.43, "largest_move_of_a_sheet_atom_A": 0.1, "cell_moment_muB": {"r²SCAN+rVV10": 2.0, "HSE06+rVV10": 2.0, "rev-vdW-DF2": 1.01, "RPBE": 1.01}, "work_function_of_the_upper_face_eV": 4.14}, "top_of_the_path": {"height_A": 0.4, "nearest_neighbours_A": {"C": [1.98, 2.11, 2.18, 2.23, 2.4, 2.63]}, "guest_hirshfeld_moment_muB": 0.0, "guest_bader_charge_e": 2.06, "sheet_bonds_opened": ["C–C from 1.52 to 3.05 Å", "C–C from 1.49 to 3.52 Å"], "largest_move_of_a_sheet_atom_A": 2.01, "cell_moment_muB": {"r²SCAN+rVV10": 0.0, "HSE06+rVV10": 0.0, "rev-vdW-DF2": 0.0, "RPBE": 0.0}, "about_the_moments": "On the finer k-mesh r²SCAN+rVV10 gives the cell 0.37 μB, so these moments, and the splitting of any levels, come partly from the coarser one.", "work_function_of_the_upper_face_eV": 4.47, "energy_of_bending_the_sheet_alone_eV": 9.85}, "path": {"about": "From above to below, in r²SCAN+rVV10, without the finer mesh. Energies count from the landing from above, and the images' include the smearing's entropy.", "steps": [{"minimum_eV": 0.0, "height_A": 1.56, "nearest_neighbours_A": {"C": [2.26, 2.26, 2.3, 2.3, 2.38, 2.44, 2.44]}}, {"hop": "climbed", "top_eV": 1.83, "images_height_A": [1.56, 1.61, 1.48, 1.24, 1.22], "images_eV": [0.0, 0.99, 1.16, 1.83, 1.81], "images_cell_moment_muB": [2.0, 2.0, 0.0, 0.0, 0.0]}, {"minimum_eV": 1.81, "height_A": 1.22, "nearest_neighbours_A": {"C": [2.06, 2.1, 2.12, 2.14, 2.45, 2.7]}}, {"hop": "climbed", "top_eV": 3.54, "images_height_A": [1.22, 1.07, 0.4, -0.17, -1.02, -1.11], "images_eV": [1.81, 2.05, 3.54, 3.28, 2.05, 1.92], "images_cell_moment_muB": [0, 0, 0, 0, 0, 0]}, {"minimum_eV": 1.92, "height_A": -1.11, "nearest_neighbours_A": {"C": [2.0, 2.22, 2.23, 2.25, 2.39]}}, {"hop": "climbed", "top_eV": 2.36, "images_height_A": [-1.11, -1.19, -1.26, -1.5, -1.56], "images_eV": [1.92, 2.03, 2.36, 1.11, 0.0], "images_cell_moment_muB": [0.0, 0.0, 0.0, 0.0, 2.0]}, {"minimum_eV": 0.0, "height_A": -1.56, "nearest_neighbours_A": {"C": [2.26, 2.26, 2.3, 2.3, 2.38, 2.44, 2.44]}}], "crosses_this_far_from_the_axis_A": 0.8}, "structures": {"about": "Cartesian positions in Å, from r²SCAN+rVV10, of the guest and of 24 of the sheet's atoms about its way.", "cell": [[14.728, 0.0, 0.0], [-7.364, 12.755, 0.0], [0.0, 0.0, 14.0]], "empty": ["C -1.27 3.60 0.00", "C -0.17 2.70 0.00", "C 2.36 -2.65 0.00", "C 3.62 -3.43 0.00", "C 2.42 -1.20 0.00", "C 2.42 1.20 0.00", "C 3.75 0.69 0.00", "C 1.12 3.37 0.00", "C 2.36 2.65 0.00", "C 3.75 -0.70 0.00", "C -3.47 0.72 0.00", "C -2.48 -2.90 0.00", "C -1.27 -3.59 0.00", "C -3.48 -0.72 0.00", "C -2.25 -1.50 0.00", "C -2.25 1.50 0.00", "C -2.48 2.90 0.00", "C 1.16 -4.84 0.00", "C -0.17 -2.70 0.00", "C 1.12 -3.37 0.00", "C 0.00 0.00 0.00", "C 1.49 0.00 0.00", "C -0.74 1.29 0.00", "C -0.74 -1.29 0.00"], "landing_from_above": ["Hf 0.89 -1.53 1.51", "C -1.28 3.60 0.03", "C -0.17 2.70 0.02", "C 2.37 -2.66 -0.07", "C 3.63 -3.44 0.00", "C 2.45 -1.19 -0.09", "C 2.46 1.23 -0.02", "C 3.77 0.71 -0.03", "C 1.11 3.37 0.01", "C 2.37 2.66 0.00", "C 3.78 -0.68 -0.04", "C -3.48 0.72 0.01", "C -2.50 -2.91 -0.02", "C -1.31 -3.62 -0.03", "C -3.49 -0.72 0.00", "C -2.29 -1.51 -0.01", "C -2.26 1.50 0.02", "C -2.48 2.90 0.03", "C 1.16 -4.87 0.01", "C -0.20 -2.71 -0.09", "C 1.12 -3.38 -0.06", "C -0.01 0.02 -0.06", "C 1.50 0.03 -0.07", "C -0.76 1.31 0.02", "C -0.78 -1.29 -0.07"], "top_of_the_path": ["Hf 0.43 -0.91 0.63", "C -1.27 3.58 0.03", "C -0.19 2.71 0.29", "C 2.45 -2.71 -0.37", "C 3.69 -3.47 -0.30", "C 2.56 -1.23 -0.42", "C 2.56 1.21 -0.37", "C 3.87 0.69 -0.35", "C 1.14 3.33 0.12", "C 2.41 2.63 -0.10", "C 3.87 -0.71 -0.37", "C -3.56 0.73 0.25", "C -2.45 -2.89 0.45", "C -1.23 -3.57 0.15", "C -3.66 -0.71 0.43", "C -2.50 -1.48 0.80", "C -2.34 1.53 0.17", "C -2.49 2.90 -0.04", "C 1.23 -4.92 -0.20", "C -0.04 -2.84 -0.09", "C 1.20 -3.48 -0.25", "C -0.98 0.45 1.70", "C 1.70 0.05 -0.55", "C -0.89 1.36 0.55", "C -1.57 -0.70 1.46"]}, "run_times": ["relaxation with r²SCAN+rVV10 in our DFT code (2 atoms): 4 s on 8 vCPUs (AMD EPYC).", "starting structures, relaxed by the learned potential PET-MAD-S 1.6 (70 atoms): 69 s on 4 vCPUs (AMD EPYC).", "r²SCAN+rVV10 relaxations in our DFT code, with searches for lower electronic states, 11 runs (70 to 71 atoms): 52 to 824 s each on 16 vCPUs (AMD EPYC, Intel Xeon).", "a search for resting places and paths, by the learned potential PET-MAD-S 1.6 (71 atoms): 915 s on 8 vCPUs (AMD EPYC).", "r²SCAN+rVV10 climbing elastic band in our DFT code, with a search for lower electronic states at its top, 3 runs (71 atoms): 458 to 819 s each on 16 vCPUs (AMD EPYC).", "single points in our DFT code, with searches for lower electronic states, by r²SCAN+rVV10, rev-vdW-DF2, RPBE, 5 runs (1 to 71 atoms): 77 to 732 s each on 16 vCPUs (AMD EPYC, AMD EPYC 9755, Intel Xeon).", "HSE06+rVV10 single point in our DFT code, started from r²SCAN+rVV10's, with searches for lower electronic states, 2 runs (71 atoms): 33 to 49 s each on one H100.", "single points in our DFT code, with searches for lower electronic states, by r²SCAN+rVV10 (70 atoms): 162 s on 16 vCPUs (AMD EPYC).", "HSE06+rVV10 single point in our DFT code, started from r²SCAN+rVV10's, with searches for lower electronic states, 2 runs (1 to 70 atoms): 19 to 21 s each on one H200.", "r²SCAN+rVV10 relaxation of the solid metal in our DFT code (2 atoms): 21 s on 8 vCPUs (AMD EPYC)."]}